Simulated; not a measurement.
{"material": "amorphous Er₀.₆Al₀.₄O₁.₅ on 4H-SiC", "family": "amorphous insulators on GaN and silicon carbide", "design": {"channel": "4H-SiC", "host": "Er", "guest": "Al", "share": 0.4, "nitrogen": 0}, "what": "one cell of amorphous Er₀.₆Al₀.₄O₁.₅", "formula": "Al17Er25O63", "method": "Quenched from the melt with the learned potential PET-MAD, which also gave the vibrations, and relaxed with its cell in r²SCAN (our DFT code). The gap with vibrations is from one snapshot, so its difference from the gap at rest is noisy. A gap is at Γ. It passes over one filled level for every 20 anions, and up to as many empty ones that are spread over fewer than ten atoms. The optical permittivity is from r²SCAN in VASP.", "check_against_measurements": {"summary": "Barriers for holes were compared with 18 photoemission values from three groups, mostly of simple oxides on GaN. A change of insulator within one group's values was 0.63 eV off, against 1.03 eV for predicting no change, but among the metal oxides alone it was hardly better than predicting no change. Barriers for electrons failed the same check (1.6 eV off, no better than no change), and oxynitrides, the interface's own dipole and the other properties are unchecked.", "properties": {"barrier for holes": {"bar": "missed, with an error in a change of 0.63 eV, where 0.5 was allowed and predicting no change gives 1.03", "least_change_taken_as_resolved": "0.65 eV"}}, "failed": {"barrier for electrons": "an error in a change of 1.63 eV, against a bar of 0.50 and 1.60 for predicting no change"}}, "known_limit": "Against 12 measured cases on GaN and SiC, ten of this method's conduction edges were within about 0.8 eV, as often high as low. MgO's was about 3 eV too low, and that of an oxide of Al and Ti 1.5 eV too high. So a change in the barrier for electrons between insulators was no better than predicting none. Where our DFT code holds a lanthanide's 4f shell in the core, it uses pslibrary's PAW files with an added f projector. That projector was set by agreement with VASP, so a repeat in VASP isn't wholly independent.", "caveats": ["The learned potential treated Er as Y. DFT has Er with its 4f shell in the core, so the edges leave out any 4f levels.", "By our own rule, a cell is partly crystallised if its cations' strongest Bragg peak is over half a perfect crystal's. Glassy ones have 0.15 to 0.4 of it, and some lie between.", "The hybrid's gaps of these glasses can miss those of real films by about 2 eV either way. Silica's is 9.9 eV against a measured 8.9 (Afanas'ev and Stesmans, 2000), and MgO's barriers on GaN are 2.3 eV for holes and 0.1 for electrons, against a measured 1.2 and 2.8 (Supardan and colleagues, 2019)."], "quench_ps": 13.8, "partly_crystallised": false, "density_g_cm3": 6.792, "optical_permittivity_zz": 3.364, "gap_ev": {"r2scan": 3.979, "hse06": 5.039, "dielectric_dependent_pbe0": 6.21, "dielectric_dependent_pbe0_with_vibrations": 6.09}, "cations": {"Al": {"anions_around": 4.294, "median_bond_angstrom": 1.781}, "Er": {"anions_around": 6.52, "median_bond_angstrom": 2.282}}, "largest_force_left_ev_angstrom": 0.055, "structure_from_learned_potential": {"lattice_angstrom": [[11.309, 0.0, 0.0], [0.0, 11.309, 0.0], [0.0, 0.0, 11.309]], "sites_fractional": [["Al", 0.2705, 0.8509, 0.0888], ["O", 0.3678, 0.4368, 0.5665], ["O", 0.0513, 0.7549, 0.3061], ["Al", 0.4697, 0.7215, 0.995], ["Er", 0.5233, 0.3832, 0.2773], ["O", 0.3525, 0.0214, 0.7954], ["O", 0.3902, 0.2947, 0.8756], ["Er", 0.0919, 0.5364, 0.8503], ["O", 0.5292, 0.6107, 0.908], ["O", 0.4031, 0.6614, 0.1186], ["O", 0.065, 0.9599, 0.882], ["O", 0.4532, 0.55, 0.3395], ["O", 0.8145, 0.8627, 0.9178], ["O", 0.186, 0.7253, 0.0425], ["Er", 0.5153, 0.7246, 0.2973], ["Al", 0.3429, 0.6846, 0.6092], ["Er", 0.3437, 0.4479, 0.7591], ["O", 0.8986, 0.6551, 0.5026], ["Al", 0.3737, 0.1411, 0.8937], ["Er", 0.7344, 0.3581, 0.7123], ["O", 0.3771, 0.8835, 0.1976], ["Al", 0.8748, 0.4543, 0.9691], ["Er", 0.0331, 0.2728, 0.7505], ["Er", 0.0441, 0.9543, 0.2822], ["O", 0.9067, 0.433, 0.8164], ["O", 0.9249, 0.3083, 0.5726], ["O", 0.0067, 0.5182, 0.0259], ["Er", 0.4591, 0.1196, 0.1457], ["O", 0.9073, 0.3156, 0.3291], ["O", 0.678, 0.7212, 0.1826], ["O", 0.4665, 0.8933, 0.4128], ["O", 0.0944, 0.1565, 0.4084], ["Al", 0.2647, 0.5968, 0.0799], ["Al", 0.7477, 0.656, 0.5469], ["O", 0.7743, 0.5752, 0.9895], ["Er", 0.0804, 0.7658, 0.4909], ["O", 0.1438, 0.9376, 0.1116], ["O", 0.5475, 0.3425, 0.4758], ["O", 0.1227, 0.1135, 0.688], ["Er", 0.0829, 0.1106, 0.0267], ["Al", 0.395, 0.2984, 0.5031], ["O", 0.8885, 0.8546, 0.1595], ["Al", 0.7324, 0.577, 0.1429], ["Er", 0.2732, 0.0153, 0.6037], ["Er", 0.5591, 0.8315, 0.5856], ["Er", 0.001, 0.8095, 0.9992], ["O", 0.9003, 0.9956, 0.6568], ["Al", 0.8391, 0.9877, 0.5132], ["O", 0.2751, 0.5073, 0.9508], ["O", 0.1434, 0.2604, 0.187], ["Er", 0.7305, 0.9149, 0.0748], ["Er", 0.7401, 0.0321, 0.7567], ["Al", 0.9567, 0.2183, 0.4459], ["Er", 0.2592, 0.5112, 0.3841], ["O", 0.8463, 0.5496, 0.2502], ["O", 0.6791, 0.1868, 0.66], ["O", 0.4444, 0.3094, 0.1159], ["O", 0.1606, 0.4094, 0.723], ["O", 0.627, 0.4649, 0.1425], ["O", 0.4895, 0.638, 0.5812], ["O", 0.6731, 0.7305, 0.4311], ["O", 0.4097, 0.1511, 0.5444], ["O", 0.6024, 0.1824, 0.2853], ["O", 0.0482, 0.7164, 0.8369], ["O", 0.6932, 0.3256, 0.9025], ["O", 0.5015, 0.0691, 0.9596], ["O", 0.1235, 0.8821, 0.6535], ["O", 0.0717, 0.4799, 0.3842], ["Er", 0.8529, 0.7392, 0.3123], ["O", 0.577, 0.833, 0.9842], ["O", 0.7089, 0.5024, 0.5526], ["Er", 0.2183, 0.8076, 0.8066], ["Er", 0.8036, 0.1905, 0.2257], ["O", 0.8624, 0.3243, 0.0658], ["O", 0.9532, 0.0891, 0.1717], ["Er", 0.2571, 0.3319, 0.0426], ["O", 0.1055, 0.2773, 0.9325], ["O", 0.7253, 0.1123, 0.0585], ["O", 0.2878, 0.1323, 0.0245], ["O", 0.7142, 0.7284, 0.675], ["O", 0.2763, 0.6348, 0.7422], ["O", 0.5527, 0.4344, 0.7226], ["O", 0.3632, 0.8358, 0.647], ["Al", 0.5388, 0.4851, 0.5718], ["Er", 0.899, 0.4666, 0.454], ["O", 0.8695, 0.1614, 0.8491], ["O", 0.3137, 0.3152, 0.3712], ["Er", 0.0228, 0.4293, 0.2008], ["O", 0.8332, 0.1199, 0.4275], ["Al", 0.7898, 0.222, 0.9666], ["O", 0.9205, 0.8935, 0.4283], ["Al", 0.4761, 0.9374, 0.8776], ["Al", 0.0378, 0.9892, 0.7289], ["Er", 0.6962, 0.7171, 0.8592], ["Al", 0.339, 0.9458, 0.338], ["O", 0.2447, 0.6665, 0.4933], ["O", 0.219, 0.4948, 0.1846], ["O", 0.3624, 0.838, 0.9489], ["O", 0.3215, 0.095, 0.2882], ["Al", 0.2114, 0.2057, 0.316], ["O", 0.2083, 0.9254, 0.4191], ["O", 0.5837, 0.9093, 0.7694], ["Er", 0.5447, 0.4192, 0.9651], ["Er", 0.6061, 0.142, 0.4873], ["O", 0.6895, 0.9747, 0.5517]]}, "structure_after_r2scan": {"lattice_angstrom": [[10.75, 0.123, -0.197], [0.123, 11.579, 0.232], [-0.197, 0.232, 11.104]], "sites_fractional": [["Al", 0.2884, 0.8215, 0.1108], ["O", 0.3463, 0.4494, 0.5504], ["O", 0.0477, 0.7514, 0.3113], ["Al", 0.5212, 0.732, 0.0559], ["Er", 0.5177, 0.3665, 0.2791], ["O", 0.3505, 0.0044, 0.7958], ["O", 0.3703, 0.2865, 0.8518], ["Er", 0.0636, 0.5479, 0.8132], ["O", 0.5536, 0.6312, 0.9471], ["O", 0.3948, 0.6711, 0.143], ["O", 0.0814, 0.9581, 0.8887], ["O", 0.4773, 0.5291, 0.3647], ["O", 0.8304, 0.8754, 0.9015], ["O", 0.1922, 0.7163, 0.027], ["Er", 0.5083, 0.706, 0.3286], ["Al", 0.3395, 0.6867, 0.6015], ["Er", 0.3396, 0.448, 0.7474], ["O", 0.91, 0.646, 0.5082], ["Al", 0.3694, 0.1348, 0.8751], ["Er", 0.7101, 0.361, 0.6951], ["O", 0.3884, 0.8613, 0.2403], ["Al", 0.8742, 0.4398, 0.9538], ["Er", 0.0372, 0.273, 0.7348], ["Er", 0.0369, 0.9378, 0.2771], ["O", 0.893, 0.4313, 0.7943], ["O", 0.9184, 0.3089, 0.5663], ["O", 0.0349, 0.4773, 0.9937], ["Er", 0.4736, 0.1323, 0.1296], ["O", 0.9045, 0.3173, 0.3246], ["O", 0.6417, 0.6891, 0.1819], ["O", 0.4513, 0.964, 0.4672], ["O", 0.115, 0.1742, 0.4149], ["Al", 0.2764, 0.5881, 0.0681], ["Al", 0.7524, 0.655, 0.5511], ["O", 0.7973, 0.5726, 0.9941], ["Er", 0.0767, 0.77, 0.5008], ["O", 0.1549, 0.9168, 0.1227], ["O", 0.5445, 0.3376, 0.4878], ["O", 0.1282, 0.1156, 0.6855], ["Er", 0.0901, 0.0963, 0.0284], ["Al", 0.3819, 0.3096, 0.5062], ["O", 0.8801, 0.8454, 0.1507], ["Al", 0.7296, 0.5639, 0.1397], ["Er", 0.2795, 0.0109, 0.5986], ["Er", 0.5619, 0.8355, 0.5963], ["Er", 0.0092, 0.8109, 0.9947], ["O", 0.9039, 0.0069, 0.6625], ["Al", 0.8432, 0.9886, 0.5153], ["O", 0.3209, 0.4998, 0.9486], ["O", 0.1383, 0.2572, 0.1717], ["Er", 0.7684, 0.9721, 0.0475], ["Er", 0.7357, 0.0276, 0.7575], ["Al", 0.9672, 0.222, 0.4474], ["Er", 0.2542, 0.5198, 0.3708], ["O", 0.8503, 0.5513, 0.2531], ["O", 0.6705, 0.1851, 0.6666], ["O", 0.4369, 0.3124, 0.1053], ["O", 0.1491, 0.4133, 0.7164], ["O", 0.6291, 0.4487, 0.1434], ["O", 0.4896, 0.6548, 0.551], ["O", 0.6792, 0.7443, 0.4314], ["O", 0.3852, 0.1714, 0.5653], ["O", 0.5982, 0.188, 0.3046], ["O", 0.0419, 0.7246, 0.8308], ["O", 0.6858, 0.3439, 0.8943], ["O", 0.5146, 0.075, 0.9411], ["O", 0.1295, 0.884, 0.6581], ["O", 0.0751, 0.4647, 0.3779], ["Er", 0.8479, 0.7363, 0.3071], ["O", 0.6066, 0.8582, 0.0127], ["O", 0.7059, 0.5088, 0.536], ["Er", 0.2349, 0.8022, 0.8155], ["Er", 0.7989, 0.1896, 0.2408], ["O", 0.8601, 0.3223, 0.0655], ["O", 0.9293, 0.0699, 0.1574], ["Er", 0.241, 0.328, 0.0142], ["O", 0.087, 0.2464, 0.9179], ["O", 0.6804, 0.1483, 0.0885], ["O", 0.2926, 0.132, 0.0157], ["O", 0.7181, 0.7183, 0.6825], ["O", 0.2596, 0.6311, 0.7284], ["O", 0.538, 0.4572, 0.7032], ["O", 0.3663, 0.8244, 0.6562], ["Al", 0.5265, 0.4973, 0.5354], ["Er", 0.8953, 0.4662, 0.4442], ["O", 0.8271, 0.1171, 0.9038], ["O", 0.3221, 0.3231, 0.3555], ["Er", 0.0221, 0.419, 0.1919], ["O", 0.8545, 0.1141, 0.4232], ["Al", 0.7601, 0.2302, 0.9788], ["O", 0.913, 0.8851, 0.4315], ["Al", 0.4864, 0.9328, 0.8954], ["Al", 0.0496, 0.9916, 0.7336], ["Er", 0.709, 0.7329, 0.8692], ["Al", 0.3389, 0.9604, 0.3464], ["O", 0.2482, 0.6765, 0.4708], ["O", 0.2191, 0.4914, 0.1744], ["O", 0.3815, 0.8378, 0.9751], ["O", 0.329, 0.0989, 0.2736], ["Al", 0.2211, 0.2112, 0.3061], ["O", 0.1969, 0.9318, 0.416], ["O", 0.5893, 0.8928, 0.7808], ["Er", 0.5329, 0.439, 0.9708], ["Er", 0.5744, 0.133, 0.4983], ["O", 0.6889, 0.9776, 0.5575]]}, "run_times": ["r²SCAN and HSE06 on the channel's crystal in our DFT code (8 atoms): 8 s on 16 vCPUs (Intel Xeon).", "melt, quench and vibrations of the glass with PET-MAD, 6 runs (105 atoms): 2,084 to 3,190 s each on 4 vCPUs (AMD EPYC).", "r²SCAN relaxation of the glass in our DFT code, 6 runs (105 atoms): 154 to 418 s each on 16 vCPUs (Intel Xeon).", "levels of the glass in our DFT code, once with HSE06 and twice with dielectric-dependent PBE0, 6 runs (105 atoms): 184 to 761 s each on 16 vCPUs (AMD EPYC, Intel Xeon).", "melt and quench of the insulator on the channel with PET-MAD, 10 runs (280 atoms): 566 to 3,637 s each on 16 vCPUs (AMD EPYC, Intel Xeon).", "r²SCAN relaxation of the stack in our DFT code, 10 runs (376 atoms): 188 to 374 s each on 16 vCPUs (AMD EPYC, Intel Xeon)."]}